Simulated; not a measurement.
{"formula": "KTlBr4", "space_group": "Pnna", "property": "effective masses", "method": {"name": "r²SCAN+rVV10 without spin–orbit coupling or phonons, as the bare bands' conductivity masses, averaged over each edge's carriers at 300 K", "program": "The DFT code and BoltzTraP2 26.3.1", "known_error": "We have no test on bands as narrow as its holes', whose masses depend strongly on the functional, and whose real carriers often hop as small polarons, while in our tests the electrons' masses of 12 semiconductors were 8% off HSE06's."}, "notes": ["A carrier's mass is the harmonic mean over directions.", "The distance to the next band is the least at one k-point, among the states within 0.1 eV of the edge.", "Spin–orbit coupling on its heavy atoms can change the masses markedly.", "The remaining notes are on the crystal's structure and ground state.", "The gap of a halide in r²SCAN+rVV10 is typically 25 to 35% too narrow, by our tests.", "With spin–orbit coupling a gap in r²SCAN+rVV10 is usually too narrow, so it needn't be nearer the real one than the gap without."], "structure": {"cell": {"a": 7.927, "b": 10.193, "c": 10.382}, "sites": [["K", "4d", 0.1779, 0.25, 0.25], ["Tl", "4c", 0.25, 0, 0.676], ["Br", "8e", 0.0088, 0.5462, 0.3232], ["Br", "8e", 0.1421, 0.6968, 0.959]], "relaxed_in": "r²SCAN+rVV10", "starting_structure": "a calculated one from the Materials Project"}, "values": {"electron_mass_mₑ": 0.47, "electron_masses_by_direction_mₑ": {"along b": 0.46, "along c": 0.47, "along a": 0.47}, "electron_density_of_states_mass_mₑ": 0.44, "effective_density_of_conduction_states_at_300_K_per_cm3": 7.4e+18, "conduction_bottom_at": "Γ", "distance_to_the_next_conduction_band_eV": 0.11, "hole_mass_mₑ": 3.5, "hole_masses_by_direction_mₑ": {"along c": 2.8, "along b": 2.9, "along a": 6.9}, "hole_density_of_states_mass_mₑ": 4.6, "effective_density_of_valence_states_at_300_K_per_cm3": 2.5e+20, "valence_top_at": "Γ", "distance_to_the_next_valence_band_eV": 0.0}, "ground_state": {"method": "r²SCAN+rVV10", "program": "dft", "energy_above_hull_meV_per_atom": 0, "magnetic_order": "none"}, "run_times": {"this_property": ["r²SCAN+rVV10 single point with band energies, 6 runs (24 atoms, 3×3×3 k-mesh): from 19 s (bands at 20 k-points) to 75 s (bands at 320 k-points) on 16 vCPUs (AMD EPYC), summing to 4.3 min.", "BoltzTraP2, band interpolation and Boltzmann transport (24 atoms, 16 bands, 381 irreducible k-points): 12 s on 4 vCPUs (AMD EPYC).", "Together these used 70 vCPU-minutes."]}}